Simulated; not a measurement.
{"formula": "Sr2PdIn3", "space_group": "P6_3/mmc", "property": "electric field gradients and quadrupole couplings", "method": {"name": "r²SCAN", "program": "our DFT code", "known_error": "In our tests on 74 crystals, 83 quadrupole couplings of various elements lay typically 10% from the measured ones, and within 25% four times in five, though small ones can be far off."}, "notes": ["The gradients are for atoms at rest. Vzz is the tensor's principal value of largest size. A coupling is the size of eQVzz/h, for the isotope's tabulated quadrupole moment Q (Stone, IAEA, INDC(NDS)-0833, 2021).", "Spin–orbit coupling is left out, which can move the gradients at and beside In. In our tests it moved some heavy elements' by next to nothing, and Bi's in Bi₂Se₃ by over half.", "The gradient at Pd is what is left of large parts that cancel. In our repeats of gradients over 0.3 × 10²¹ V/m² that passed our other checks, our DFT code's and VASP's sizes differed by over a quarter at 3 of 36 sites of Pd and 12 of 55 of Pt."], "caution": "Some of these results are doubtful; see the notes after them.", "values": {"sites": {"Sr": {"Vzz_1e21_V_per_m2": 2.64, "asymmetry": 0.0, "isotope": "87Sr", "quadrupole_coupling_size_MHz": 19.5, "highest_NQR_line_MHz": 3.24}, "Pd": {"Vzz_1e21_V_per_m2": -0.6, "asymmetry": 0.0, "isotope": "105Pd", "quadrupole_coupling_size_MHz": 9.54, "highest_NQR_line_MHz": 2.86}, "In": {"Vzz_1e21_V_per_m2": -8.02, "asymmetry": 0.59, "Vzz_axis": "along c", "isotope": "115In", "quadrupole_coupling_size_MHz": 150, "highest_NQR_line_MHz": 24.2}}}, "structure": {"cell": {"a": 6.181, "c": 9.466}, "sites": [["Sr", "4f", "1/3", "2/3", 0.0565], ["Pd", "2a", 0, 0, 0], ["In", "6h", 0.8384, 0.6768, 0.25]], "relaxed_in": "r²SCAN", "starting_structure": "a calculated one from the Alexandria database"}, "ground_state": {"method": "r²SCAN", "program": "our DFT code", "energy_above_hull_meV_per_atom": 68, "magnetic_order": "none"}, "notes_on_the_results": {"notes": ["By Löwdin's projections, In's p orbital along the axis of Vzz holds 0.85 electrons, and the two across it 0.68 each on average. These counts move charge from anions to cations, so they compare only between sites with like neighbours, and to about 0.03 electron. In our tests an imbalance of under 0.2 electron followed the gradient poorly.", "At Sr and Pd, a coarser mesh of k-points may change the gradient by up to a quarter, or by 0.04 × 10²¹ V/m² where it is small.", "The remaining notes are on the crystal's structure and ground state.", "Another structure of this formula, one from Alexandria in space group Cm, lies 45 meV per atom below the crystal."]}, "run_times": {"this_property": ["Our DFT code, r²SCAN single point with electric field gradients (12 atoms, 847 k-points): 11 s on 16 vCPUs (Intel Xeon).", "Our DFT code, r²SCAN single point with electric field gradients (12 atoms, 384 k-points): 27 s on 4 vCPUs (Intel Xeon).", "Our DFT code, r²SCAN single point (12 atoms, 384 k-points): 38 s on 4 vCPUs (Intel Xeon).", "Together these used 7.3 vCPU-minutes."]}}